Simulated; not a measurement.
{"material": "P6₃/mmc Mg(10-10) on Pnma Pt₂Ge₃(100)", "family": "joints between two conductors", "design": {"substrate": "Pt2Ge3", "film": "Mg", "fit": 1}, "method": "One abrupt interface between two stoichiometric slabs in vacuum, at 0 K, with the film strained to the substrate. Indices are on the axes of each space group's standard setting. Each crystal was relaxed beforehand in r²SCAN+rVV10 in VASP. The learned potential PET-MAD ranked its faces and endings, and with D3 chose the arrangement, and but for magnetic metals and some other magnets set the film's thinning and inner displacements and each slab's far face, which DFT holds as they are. r²SCAN+rVV10 in our DFT code (PAW, 480 eV, dipole correction) relaxed up to 6 Å on each side of the interface, and the same atoms of each slab alone, for up to three pairs of endings. The values are those of the pair with the highest work of separation less the cost of its two cuts, which is the potential's less what the bare slabs gain in DFT. That pair's bare substrate is then looked up in a table, made once beforehand, of the slabs that this library's calculations relaxed for the same cut of that face. The lowest in the same cell and on the same k-mesh is taken, unless one on another mesh, or in a smaller cell that tiles this one, is clearly lower. Any with more paired anions is passed over. The table's slab is run as it stands, in this cell and on this k-mesh, and here it's 0.27 J/m² lower than the search's own. So the work of separation, the substrate's bare levels and the contact potential are that slab's. The bare film is the search's own, and may not be its lowest.", "check_against_measurements": {"summary": "The works were compared with published values for 30 pairs. The 6 pairs of solid elements, whose values rest on estimated surface energies, were 0.27 J/m² off (root mean square), but the 24 of a metal on a carbide, nitride or boride, mostly measured as liquid drops and then raised by 28% (the median by which the solid metals' calculated surface energies exceed their liquids' measured surface tensions), were 1.3 J/m² too high on average, and their differences hardly beat predicting none (1.15 against 1.26 J/m²). The work functions of 41 faces, nearly all of elements, were 0.31 eV off, and 0.11 eV too low on average. Works between other compounds, and the distance, are unchecked. About a fifth of the library was added after this comparison: most of its magnets, ordered alloys and semimetals, every crystal of over 24 atoms, and those with Pr, Nd or a noble gas.", "properties": {"work of separation": {"bar": "missed, with an error in a change of 1.18 J/m², against a bar of 0.45 and 1.44 for predicting no change", "least_change_taken_as_resolved": "1.45 J/m²"}, "contact potential": {"bar": "missed, with an error in a change of 0.41 eV, against a bar of 0.30 and 0.82 for predicting no change", "least_change_taken_as_resolved": "0.45 eV"}}}, "warnings": ["Nothing tests how far the two crystals would react in time, or whether this interface could be grown. Other faces, endings or oxygen contents can give very different values."], "caution": "Some of these results are doubtful; see the notes after them.", "substrate": {"formula": "Pt2Ge3", "space_group": "Pnma", "lattice_lengths_A": [16.372, 3.434, 6.205], "face": "(100)", "cells_in_the_ending": 1, "outer_planes_before_relaxing": "Pt, Ge at 1.0 Å, Ge at 1.6 Å, Pt at 2.6 Å", "on_the_relaxed_bare_face": "each element's outermost atom lies at a depth of 0.0 Å for Ge and 0.9 Å for Pt", "bare_work_function_eV": 4.62}, "film": {"formula": "Mg", "space_group": "P6_3/mmc", "lattice_lengths_A": [3.142, 3.142, 5.236], "face": "(10-10)", "cells_in_the_ending": 1, "outer_planes_before_relaxing": "Mg, Mg at 0.9 Å, Mg at 2.7 Å", "note": "The lattice lengths are the unstrained crystal's, and the bare levels the strained film's.", "bare_work_function_eV": 3.71}, "fit": "4 cells of Mg(10-10) on 3 of Pt₂Ge₃(100), with [1-210] along [001], in 63.9 Å² and 100 atoms; the film is strained by −1.3% and −1.6% in the plane and +0.9% along its normal", "values": {"work_of_separation_J_per_m2": 2.17, "shortest_distance_across_A": 2.53, "contact_potential_eV": -0.91}, "standard_errors": {}, "definitions": {"work_of_separation_J_per_m2": "The energy to part the interface into two relaxed slabs, with the film still strained.", "shortest_distance_across_A": "The shortest distance between an atom of the substrate and one of the film.", "contact_potential_eV": "The film's work function less the substrate's, on the bare faces that join."}, "search": ["the learned potential PET-MAD, with D3's dispersion, relaxed 32 placings of 2 pairs of endings, and has a work of separation of 2.54 J/m² for this one, against its own bare slabs", "Pt₂Ge₃ ends, before relaxing and in one cell of its face, in Pt, Ge at 1.0 Å, Ge at 1.6 Å, Pt at 2.6 Å", "Mg ends, before relaxing and in one cell of its face, in Mg, Mg at 0.9 Å, Mg at 2.7 Å"], "other_endings": ["with Pt₂Ge₃ ending in Ge, Ge at 0.7 Å, Pt₂ at 1.8 Å, Ge at 3.0 Å, the search's own cells rank 0.76 J/m² behind in the same DFT, and that pair was taken no further"], "bonding": "shortest distance across 2.53 Å (Mg–Pt, the film's atom first); contacts within 1.17 times their covalent radii and 0.7 Å of both atoms' shortest: Mg–Pt 20.3 per nm² at 2.53–2.84 Å, Mg–Ge 12.5 per nm² at 2.70–3.04 Å", "structure": {"cell_A": [[0.0, 6.205, 0.0], [-10.302, 0.0, 0.0], [0.0, 0.0, 43.2]], "symbols": "Ge Ge Pt Pt Ge Ge Pt Ge Ge Pt Ge Ge Pt Pt Ge Ge Pt Ge Ge Pt Ge Ge Pt Pt Ge Ge Pt Ge Ge Pt Ge Ge Pt Pt Ge Ge Pt Ge Ge Pt Ge Ge Pt Pt Ge Ge Pt Ge Ge Pt Ge Ge Pt Pt Ge Ge Pt Ge Ge Pt Mg Mg Mg Mg Mg Mg Mg Mg Mg Mg Mg Mg Mg Mg Mg Mg Mg Mg Mg Mg Mg Mg Mg Mg Mg Mg Mg Mg Mg Mg Mg Mg Mg Mg Mg Mg Mg Mg Mg Mg", "substrate_atoms": 60, "positions_from_the_learned_potential_A": [[-4.29, 0.49, 7.4], [-6.01, 3.52, 8.06], [-6.0, 1.18, 9.15], [-4.29, 4.95, 9.28], [-4.29, 2.7, 10.34], [-6.0, 5.65, 11.04], [-6.01, 1.81, 12.03], [-6.01, 4.09, 13.01], [-4.29, 0.99, 13.61], [-4.29, 4.91, 14.61], [-4.29, 2.55, 15.57], [-6.01, 5.82, 16.25], [-6.01, 1.89, 17.3], [-4.26, 4.34, 17.5], [-4.26, 0.4, 18.57], [-6.01, 3.69, 19.14], [-6.01, 1.4, 20.12], [-6.01, 5.32, 20.93], [-4.48, 2.11, 21.96], [-4.6, 4.58, 22.74], [-0.85, 0.49, 7.4], [-2.57, 3.52, 8.06], [-2.57, 1.18, 9.15], [-0.85, 4.95, 9.28], [-0.85, 2.7, 10.34], [-2.57, 5.65, 11.04], [-2.58, 1.81, 12.03], [-2.58, 4.09, 13.01], [-0.86, 0.99, 13.61], [-0.86, 4.91, 14.61], [-0.86, 2.55, 15.57], [-2.58, 5.82, 16.25], [-2.58, 1.89, 17.3], [-0.86, 4.34, 17.58], [-0.86, 0.39, 18.7], [-2.59, 3.58, 19.23], [-2.64, 1.25, 20.3], [-2.71, 5.08, 21.15], [-0.86, 2.09, 21.94], [-0.87, 4.5, 22.73], [-7.72, 0.49, 7.4], [-9.44, 3.52, 8.06], [-9.44, 1.18, 9.15], [-7.72, 4.95, 9.28], [-7.72, 2.7, 10.34], [-9.44, 5.65, 11.04], [-9.44, 1.81, 12.03], [-9.44, 4.09, 13.01], [-7.73, 0.99, 13.61], [-7.73, 4.91, 14.61], [-7.73, 2.55, 15.57], [-9.44, 5.82, 16.25], [-9.44, 1.89, 17.3], [-7.76, 4.34, 17.5], [-7.76, 0.41, 18.57], [-9.43, 3.58, 19.23], [-9.38, 1.25, 20.31], [-9.32, 5.08, 21.15], [-7.54, 2.11, 21.96], [-7.43, 4.58, 22.74], [-6.02, 4.74, 35.8], [-8.59, 3.19, 34.98], [-6.02, 3.19, 33.08], [-8.59, 1.64, 32.19], [-6.02, 4.74, 30.35], [-8.6, 3.19, 29.42], [-6.02, 3.18, 27.69], [-8.47, 1.62, 26.49], [-6.02, 0.18, 24.23], [-9.16, 3.18, 23.92], [-0.86, 4.74, 35.8], [-3.44, 3.19, 34.98], [-0.87, 3.19, 33.08], [-3.44, 1.64, 32.19], [-0.87, 4.74, 30.35], [-3.45, 3.19, 29.42], [-0.87, 3.22, 27.69], [-3.56, 1.62, 26.5], [-0.87, 4.87, 25.29], [-2.88, 3.18, 23.93], [-6.02, 1.64, 35.8], [-8.59, 0.08, 34.98], [-6.02, 0.09, 33.08], [-8.59, 4.74, 32.19], [-6.02, 1.64, 30.35], [-8.6, 0.09, 29.42], [-6.02, 0.1, 27.57], [-8.39, 4.76, 26.49], [-6.02, 3.26, 24.65], [-9.17, 0.22, 23.48], [-0.86, 1.64, 35.8], [-3.44, 0.08, 34.98], [-0.87, 0.09, 33.08], [-3.44, 4.74, 32.19], [-0.87, 1.64, 30.35], [-3.45, 0.09, 29.42], [-0.87, 0.13, 27.75], [-3.64, 4.75, 26.5], [-0.86, 1.62, 25.15], [-2.86, 0.22, 23.48]], "relaxed_positions_A": [[-4.29, 0.49, 7.4], [-6.01, 3.52, 8.06], [-6.0, 1.18, 9.15], [-4.29, 4.95, 9.28], [-4.29, 2.7, 10.34], [-6.0, 5.65, 11.04], [-6.01, 1.81, 12.03], [-6.01, 4.09, 13.01], [-4.29, 0.99, 13.61], [-4.29, 4.91, 14.61], [-4.29, 2.55, 15.57], [-6.01, 5.82, 16.25], [-6.01, 1.89, 17.3], [-4.26, 4.33, 17.5], [-4.26, 0.4, 18.56], [-6.01, 3.67, 19.14], [-6.01, 1.38, 20.13], [-6.01, 5.31, 20.93], [-4.47, 2.14, 21.92], [-4.58, 4.59, 22.74], [-0.85, 0.49, 7.4], [-2.57, 3.52, 8.06], [-2.57, 1.18, 9.15], [-0.85, 4.95, 9.28], [-0.85, 2.7, 10.34], [-2.57, 5.65, 11.04], [-2.58, 1.81, 12.03], [-2.58, 4.09, 13.01], [-0.86, 0.99, 13.61], [-0.86, 4.91, 14.61], [-0.86, 2.55, 15.57], [-2.58, 5.82, 16.25], [-2.58, 1.89, 17.3], [-0.86, 4.32, 17.57], [-0.86, 0.39, 18.68], [-2.6, 3.56, 19.24], [-2.64, 1.24, 20.3], [-2.69, 5.09, 21.15], [-0.86, 2.16, 21.87], [-0.86, 4.53, 22.75], [-7.72, 0.49, 7.4], [-9.44, 3.52, 8.06], [-9.44, 1.18, 9.15], [-7.72, 4.95, 9.28], [-7.72, 2.7, 10.34], [-9.44, 5.65, 11.04], [-9.44, 1.81, 12.03], [-9.44, 4.09, 13.01], [-7.73, 0.99, 13.61], [-7.73, 4.91, 14.61], [-7.73, 2.55, 15.57], [-9.44, 5.82, 16.25], [-9.44, 1.89, 17.3], [-7.76, 4.33, 17.5], [-7.76, 0.4, 18.56], [-9.42, 3.56, 19.24], [-9.39, 1.23, 20.3], [-9.33, 5.09, 21.16], [-7.55, 2.14, 21.92], [-7.44, 4.59, 22.74], [-6.01, 4.73, 35.92], [-8.59, 3.18, 35.1], [-6.01, 3.18, 33.2], [-8.59, 1.63, 32.31], [-6.02, 4.73, 30.47], [-8.59, 3.18, 29.53], [-6.02, 3.18, 27.76], [-8.48, 1.61, 26.54], [-6.01, 0.18, 24.19], [-9.17, 3.16, 23.92], [-0.86, 4.73, 35.92], [-3.44, 3.18, 35.1], [-0.86, 3.18, 33.2], [-3.44, 1.63, 32.31], [-0.86, 4.73, 30.47], [-3.44, 3.18, 29.53], [-0.86, 3.2, 27.77], [-3.55, 1.61, 26.54], [-0.86, 4.85, 25.33], [-2.86, 3.16, 23.93], [-6.01, 1.63, 35.92], [-8.59, 0.08, 35.1], [-6.01, 0.08, 33.2], [-8.59, 4.73, 32.31], [-6.02, 1.63, 30.47], [-8.59, 0.08, 29.53], [-6.02, 0.08, 27.66], [-8.36, 4.74, 26.5], [-6.01, 3.26, 24.65], [-9.18, 0.21, 23.5], [-0.86, 1.63, 35.92], [-3.44, 0.08, 35.1], [-0.86, 0.08, 33.2], [-3.44, 4.73, 32.31], [-0.86, 1.63, 30.47], [-3.44, 0.08, 29.53], [-0.86, 0.1, 27.83], [-3.67, 4.74, 26.5], [-0.86, 1.62, 25.19], [-2.85, 0.21, 23.5]], "largest_force_eV_per_A": 0.028}, "notes_on_the_results": {"warnings": ["The joined cell has rearranged, moving an atom of Mg in Mg by 1.8 Å, and another search could end elsewhere.", "Alone, the slab of Pt₂Ge₃ has rearranged, moving an atom of Ge by 2.2 Å. Its bare levels are that slab's, and the work is measured against it.", "The method joins the film to the table's slab again only where under 0.5 J/m² of work is left, so this joined cell is the search's own, and may not be the lowest. A lower one would have a higher work, and could have another line-up and dipole.", "The comparison with measurements had each search's own bare slabs and joined cell, so it doesn't test a work that is found this way."]}, "run_times": ["structure search with the learned potential PET-MAD and D3 (100 atoms): 180 s on 16 vCPUs (AMD EPYC).", "r²SCAN+rVV10 relaxation of a slab in our DFT code, 5 runs (40 to 100 atoms): 44 to 364 s each on 16 vCPUs (Intel Xeon).", "r²SCAN+rVV10 single point of a slab in our DFT code, 5 runs (40 to 100 atoms): 40 to 529 s each on 16 vCPUs (Intel Xeon).", "r²SCAN+rVV10 single point of the table's slab in our DFT code (60 atoms): 102 s on 16 vCPUs (AMD EPYC)."]}